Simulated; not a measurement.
{"formula": "BiNiF5", "space_group": "C2/c", "property": "phonon spectrum", "method": {"name": "harmonic phonons by finite displacements in r²SCAN+U", "program": "Our DFT code for the forces and phonopy 4.13 for the interpolation, with our own scripts for the force constants and sums", "known_error": "In our tests of r²SCAN, 11 of 136 crystals with a measured structure had an imaginary mode, and in 7 crystals whose lowest mode was at 20i to 73i cm⁻¹, VASP's lay within 9 cm⁻¹ of it."}, "notes": ["The LO–TO splitting is from Born charges and ε∞ found by perturbation theory in our DFT code with PBEsol+U, on the crystal as relaxed in PBEsol+U, with a U of 6.2 eV on Ni, so the longitudinal modes and the highest frequency are less sure than the rest.", "The optical frequencies at Γ are without the shift of the longitudinal modes.", "The zone's boundary is listed only where a wave doubles the cell.", "A negative frequency is an imaginary one.", "Wavevectors q are in the reciprocal axes of the conventional cell.", "The vibrations are calculated without spin–orbit coupling, which can shift them with such heavy atoms.", "The remaining notes are on the crystal's structure and ground state.", "In our tests on five chlorides and bromides, the gap in r²SCAN with a U was up to 1.5 eV too narrow. We have tested no fluoride, whose gap may be several eV too narrow.", "With spin–orbit coupling a gap in r²SCAN+U is usually too narrow, so it needn't be nearer the real one than the gap without.", "r²SCAN+U can choose the wrong magnetic order, or give one to a crystal that really has none."], "caution": "Some of these results are doubtful; see the notes after them.", "structure": {"cell": {"a": 9.163, "b": 6.643, "c": 7.724, "beta": 114.98}, "sites": [["Bi", "4e", 0, 0.445, 0.25], ["Ni", "4a", 0, 0, 0], ["F", "4e", 0, 0.0877, 0.25], ["F", "8f", 0.0054, 0.3037, 0.9617], ["F", "8f", 0.236, 0.0125, 0.6205]], "relaxed_in": "r²SCAN+U (U = 2.4 eV on Ni)", "starting_structure": "a calculated one from the Alexandria database"}, "values": {"has_imaginary_modes": true, "most_imaginary_frequency_cm-1": -22, "most_imaginary_at": "q = (2/3, 0, −1/3)", "highest_frequency_cm-1": 581, "optical_frequencies_at_gamma_cm-1": [4, 28, 49, 80, 91, 105, 106, 114, 119, 127, 128, 151, 170, 179, 180, 182, 194, 202, 206, 212, 217, 223, 233, 244, 252, 262, 267, 278, 304, 341, 343, 362, 378, 404, 412, 437, 511, 529, 531], "highest_longitudinal_frequency_at_gamma_cm-1": 572, "frequencies_at_zone_boundary_cm-1": {"q = (1, 0, 0)": [-6, 13, 36, 50, 57, 60, 88, 97, 110, 114, 119, 120, 125, 128, 144, 152, 163, 178, 178, 179, 190, 209, 213, 220, 222, 233, 245, 261, 273, 279, 303, 305, 341, 343, 361, 406, 416, 424, 437, 511, 531, 550], "q = (1/2, 1/2, 0)": [9, 47, 49, 53, 73, 80, 91, 98, 103, 109, 113, 116, 121, 138, 145, 148, 160, 166, 170, 176, 199, 203, 208, 218, 222, 232, 254, 256, 269, 288, 290, 316, 318, 373, 378, 411, 413, 436, 445, 501, 541, 549], "q = (1, 0, 1/2)": [36, 36, 65, 65, 84, 84, 99, 99, 108, 108, 113, 113, 123, 123, 157, 157, 169, 169, 180, 180, 187, 187, 235, 235, 237, 237, 255, 255, 279, 279, 281, 281, 354, 354, 385, 385, 402, 402, 480, 480, 550, 550], "q = (1/2, 1/2, 1/2)": [37, 63, 67, 69, 73, 78, 85, 88, 98, 104, 114, 116, 118, 125, 153, 163, 169, 171, 186, 192, 196, 200, 203, 213, 228, 228, 260, 260, 267, 269, 299, 314, 348, 359, 383, 389, 408, 409, 474, 504, 532, 549], "q = (0, 0, 1/2)": [39, 39, 55, 55, 64, 64, 83, 83, 100, 100, 113, 113, 128, 128, 173, 173, 178, 178, 190, 190, 206, 206, 228, 228, 235, 235, 252, 252, 269, 269, 286, 286, 354, 354, 391, 391, 396, 396, 508, 508, 533, 533]}, "dispersion_cm-1": {"(ζ, 0, 0)": {"ζ = 0": [0, 0, 0, 4, 28, 49, 80, 91, 105, 106, 113, 119, 127, 128, 151, 173, 179, 182, 193, 199, 202, 206, 212, 217, 223, 233, 244, 252, 262, 267, 277, 304, 341, 343, 362, 378, 404, 437, 511, 529, 530, 572], "ζ = 1/2*": [21, 25, 30, 59, 62, 65, 80, 83, 98, 105, 114, 117, 123, 139, 157, 161, 168, 170, 183, 190, 194, 210, 214, 221, 222, 234, 257, 262, 263, 271, 278, 305, 342, 343, 381, 391, 420, 438, 448, 479, 552, 579], "ζ = 1": [-6, 13, 36, 50, 57, 60, 88, 97, 110, 114, 119, 120, 125, 128, 144, 152, 163, 178, 178, 179, 190, 209, 213, 220, 222, 233, 245, 261, 273, 279, 303, 305, 341, 343, 361, 406, 416, 424, 437, 511, 531, 550]}, "(0, ζ, 0)": {"ζ = 0": [0, 0, 0, 4, 28, 49, 80, 91, 106, 107, 113, 119, 127, 138, 151, 170, 179, 180, 182, 194, 202, 212, 213, 217, 223, 233, 245, 255, 262, 267, 292, 341, 343, 362, 378, 382, 412, 437, 454, 511, 529, 535], "ζ = 1/2*": [12, 47, 54, 59, 65, 68, 82, 99, 103, 112, 112, 123, 129, 133, 140, 152, 161, 164, 168, 190, 192, 200, 204, 210, 220, 236, 239, 255, 287, 290, 305, 315, 336, 361, 373, 391, 419, 446, 454, 494, 522, 552], "ζ = 1": [-6, 13, 36, 50, 57, 60, 88, 97, 110, 114, 119, 120, 125, 128, 144, 152, 163, 178, 178, 179, 190, 209, 213, 220, 222, 233, 245, 261, 273, 279, 303, 305, 341, 343, 361, 406, 416, 424, 437, 511, 531, 550]}, "(0, 0, ζ)": {"ζ = 0": [0, 0, 0, 4, 28, 49, 91, 94, 105, 106, 113, 127, 128, 142, 151, 172, 179, 180, 182, 202, 206, 212, 217, 217, 233, 244, 252, 262, 267, 277, 278, 304, 341, 359, 362, 378, 404, 429, 501, 511, 529, 530], "ζ = 1/4*": [27, 29, 34, 41, 48, 55, 79, 97, 101, 106, 112, 119, 123, 143, 153, 178, 179, 181, 188, 195, 199, 215, 216, 224, 234, 245, 247, 259, 266, 275, 283, 295, 349, 358, 370, 382, 401, 419, 503, 511, 531, 532], "ζ = 1/2": [39, 39, 55, 55, 64, 64, 83, 83, 100, 100, 113, 113, 128, 128, 173, 173, 178, 178, 190, 190, 206, 206, 228, 228, 235, 235, 252, 252, 269, 269, 286, 286, 354, 354, 391, 391, 396, 396, 508, 508, 533, 533]}}, "density_of_states": {"bin_width_cm-1": 40, "percent_of_modes": [3, 11, 14, 8, 13, 11, 9, 6, 4, 6, 5, 3, 2, 4, 0], "percent_imaginary": 0.1}, "mean_frequency_cm-1": null, "zero_point_energy_meV_per_atom": null, "vibrational_entropy_J_per_K_mol_atoms": null, "isochoric_heat_capacity_J_per_K_mol_atoms": null}, "ground_state": {"method": "r²SCAN+U", "program": "our DFT code", "energy_above_hull_meV_per_atom": 68, "magnetic_order": "antiferromagnetic"}, "notes_on_the_results": {"notes": ["The force constants are from frozen waves at 6 distinct wavevectors, on a superlattice that is at least 11 Å across. One more wave was calculated, where the interpolation was imaginary.", "There are imaginary modes at 2 of the 7 wavevectors that were calculated. The lowest calculated mode is 22i cm⁻¹ at q = (2/3, 0, −1/3). It has 69% of its kinetic energy on F and 21% on Bi. F moves furthest. So the crystal would probably distort at 0 K, unless zero-point motion prevents it. Heat can make such a structure stable, which harmonic phonons can't show.", "The sums over the modes don't count as values, since they need every mode to be real. With every imaginary mode, which is 0.1% of all, taken as a real one of the same size, the sums over the zone give a mean frequency of 227 cm⁻¹, a zero-point energy of 42.1 meV per atom, and at 298 K an entropy of 30.0 and a heat capacity of 22.0 J/(K·mol of atoms).", "The forces are those of its calculated antiferromagnetic order at 0 K.", "The dispersion's lines are in the reciprocal axes of the conventional cell, and run from Γ up to the wave that doubles the primitive cell. A point with * is interpolated, which is least sure for the lowest branches, and can make a real mode imaginary. At ζ = 0 the longitudinal modes have their shift for that direction. Here the interpolation may well make the lowest modes too soft."]}, "run_times": {"this_property": ["Our DFT code, r²SCAN+U single point, 131 runs (spin-polarised): from 13 s (14 atoms, 4×4×4 k-mesh) to 2.1 min (42 atoms, 25 k-points) on 16 vCPUs, summing to 95 min.", "Our DFT code, PBEsol+U single point (14 atoms, 48 k-points, spin-polarised): 18 s on 4 vCPUs (AMD EPYC).", "Our DFT code, PBEsol+U single point (14 atoms, 192 k-points, spin-polarised): 20 s on 16 vCPUs (AMD EPYC).", "Our DFT code, PBEsol+U relaxation (14 atoms, 48 k-points, spin-polarised, 6 steps): 14 s on 16 vCPUs (AMD EPYC).", "Our DFT code, PBEsol+U single point with band energies, 3 runs (14 atoms, 192 k-points, spin-polarised): from 22 s (bands at 68 k-points) to 29 s (bands at 185 k-points) on 16 vCPUs (AMD EPYC), summing to 77 s.", "Our DFT code, PBEsol+U DFPT permittivity and Born charges with their ground state (14 atoms, 48 k-points, further k-points of its own for the field's response, spin-polarised): 83 s on 16 vCPUs (AMD EPYC).", "phonopy, phonon spectrum and thermal properties from given force constants (14 atoms): 4 s on 4 vCPUs (AMD EPYC).", "phonopy, phonon density of states from given force constants (14 atoms): 2 s on 4 vCPUs (AMD EPYC).", "phonopy, phonon dispersion from given force constants (14 atoms): 1 s on 4 vCPUs (AMD EPYC).", "Together these used 26 vCPU-hours."]}}